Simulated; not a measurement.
{"formula": "C21H14ClFO2", "space_group": "P-1", "property": "orbital make-up of the electronic states", "method": {"name": "r²SCAN+rVV10, with Löwdin's projections of the states", "program": "our DFT code", "known_error": "In our tests on 61 crystals, our DFT code and VASP agreed within 0.05 eV on a centre and 1 point on a share nine times in ten, but another choice of orbitals often changes a share by 10 to 60% of itself, and typically moves a centre by 0.1 eV, or by 0.3 for an early metal's d and 0.7 for a metal's p."}, "notes": ["Our DFT code projects the states on free atoms' orbitals, made orthogonal by Löwdin's method, and our own script averages over energy, so counts and shares are approximate.", "A shell's centre is the mean energy of the middle 80% of its filled states, over all its element's atoms, and its marks are the means around their 10% and 90% points. Its count includes its share of the bonds, so a formally empty shell has one too.", "What a shell has below the lowest energy that is counted, as in the 2s bands of N, O and F, is left out, so its count can be short.", "Energies are from the valence-band top, and states are counted down to −12 eV. A shell may have gaps between its marks, so its centre is a mean and needn't be a level. Weight in a distant band can pull a mark far out, and the centre too.", "The shares of the highest filled and the lowest empty state are means over any states that are degenerate with them. Those within 0.3 eV can differ, since a flatter band nearby can outweigh that state.", "The rest of the states lies in shells that aren't named, such as most elements' outer s, or in no orbital, as between the atoms.", "The remaining notes are on the crystal's structure and ground state.", "In a crystal of molecules, the gap in r²SCAN+rVV10 was typically 35 to 45% narrower than by G₀W₀ in our tests."], "structure": {"cell": {"a": 8.776, "b": 9.519, "c": 11.296, "alpha": 101.63, "beta": 103.09, "gamma": 113.5}, "sites": [["C", "2i", -0.0095, 0.061, 0.1819], ["C", "2i", 0.0095, 0.6418, 0.6126], ["C", "2i", 0.0164, 0.1606, 0.1068], ["C", "2i", 0.0421, 0.4941, 0.7597], ["C", "2i", 0.1022, 0.3682, 0.9335], ["C", "2i", 0.1155, 0.6132, 0.705], ["C", "2i", 0.142, 0.5961, 0.2804], ["C", "2i", 0.1353, 0.0559, 0.2572], ["C", "2i", 0.173, 0.4512, 0.4268], ["C", "2i", 0.1665, 0.4681, 0.855], ["C", "2i", 0.1859, 0.2551, 0.106], ["C", "2i", 0.2202, 0.3528, 0.0231], ["C", "2i", 0.2503, 0.5699, 0.3743], ["C", "2i", 0.3059, 0.1514, 0.2613], ["C", "2i", 0.3307, 0.2505, 0.1859], ["C", "2i", 0.3355, 0.1021, 0.6391], ["C", "2i", 0.3879, 0.9849, 0.6039], ["C", "2i", 0.3989, 0.2006, 0.7667], ["C", "2i", 0.4366, 0.9415, 0.1735], ["C", "2i", 0.4894, 0.8235, 0.1399], ["C", "2i", 0.4956, 0.0343, 0.3022], ["H", "2i", 0.0381, 0.6913, 0.0819], ["H", "2i", 0.0664, 0.7336, 0.5702], ["H", "2i", 0.0965, 0.835, 0.9522], ["H", "2i", 0.1396, 1.0129, 0.8166], ["H", "2i", 0.2041, 0.6897, 0.2409], ["H", "2i", 0.258, 0.6826, 0.7358], ["H", "2i", 0.2453, 0.1168, 0.5657], ["H", "2i", 0.3585, 0.4183, 0.0323], ["H", "2i", 0.3413, 0.9092, 0.5048], ["H", "2i", 0.3925, 0.6418, 0.4075], ["H", "2i", 0.352, 0.9622, 0.1007], ["H", "2i", 0.3603, 0.2942, 0.7935], ["H", "2i", 0.4634, 0.3241, 0.188], ["H", "2i", 0.4429, 0.7499, 0.04], ["O", "2i", 0.3252, 0.5327, 0.8675], ["O", "2i", 0.4474, 0.1512, 0.3444], ["Cl", "2i", 0.3046, 0.4191, 0.5462], ["F", "2i", 0.1119, 0.9575, 0.3289]], "relaxed_in": "r²SCAN+rVV10", "starting_structure": "a measured one from the Crystallography Open Database"}, "values": {"filled_shells": {"C 2p": {"electrons_per_atom": 2.8, "centre_eV": -4.71, "lower_mark_eV": -9.5, "upper_mark_eV": -0.7}, "H 1s": {"electrons_per_atom": 0.7, "centre_eV": -5.68, "lower_mark_eV": -9.7, "upper_mark_eV": -3.0}, "O 2p": {"electrons_per_atom": 4.5, "centre_eV": -3.8, "lower_mark_eV": -8.4, "upper_mark_eV": -0.4}, "Cl 3p": {"electrons_per_atom": 5.1, "centre_eV": -3.05, "lower_mark_eV": -6.5, "upper_mark_eV": -1.2}, "F 2p": {"electrons_per_atom": 5.3, "centre_eV": -6.14, "lower_mark_eV": -9.2, "upper_mark_eV": -3.3}}, "shares_within_0.3_eV_of_the_valence_band_top_percent": {"C 2p": 80, "O 2p": 14, "Cl 3p": 2, "F 2p": 2, "the rest": 1}, "shares_within_0.3_eV_of_the_conduction_band_bottom_percent": {"C 2p": 81, "O 2p": 14, "Cl 3p": 1, "F 2p": 1, "the rest": 3}, "shares_of_the_highest_filled_state_percent": {"C 2p": 82, "O 2p": 15, "F 2p": 1, "the rest": 1}, "shares_of_the_lowest_empty_state_percent": {"C 2p": 80, "O 2p": 14, "Cl 3p": 2, "F 2p": 1, "the rest": 3}}, "ground_state": {"method": "r²SCAN+rVV10", "program": "our DFT code", "energy_above_hull_meV_per_atom": 249, "magnetic_order": "none"}, "notes_on_the_results": {"notes": ["The remaining notes are on the crystal's structure and ground state.", "Its volume ends 8% smaller than in the measured structure from which it began. The calculation leaves out thermal and zero-point expansion."]}, "run_times": {"this_property": ["Our DFT code, r²SCAN+rVV10 single point with density of states (78 atoms, 36 k-points, 336-point k-mesh for the density of states): 8.8 min on 16 vCPUs (Intel Xeon)."]}}